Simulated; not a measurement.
{"series": "H₂O splitting across the bonds of amorphous GeS₂", "what_changes": "the bond", "about": "These values are gathered from the members' own records, and the series may have further members that aren't given here. A pair of members is compared in the methods that have both. The methods disagree on it if two put it in opposite orders, each by more than any stated margin, and it's otherwise too close to tell if one is within that margin. Signs are counted likewise. A percentage is null where the mean size is within the margin. Agreement between methods doesn't show that they're right.", "quantities": [{"quantity": "the lowest top over the free gas, in eV", "methods_and_checks": ["Plane-wave PAW DFT in VASP 6.6.1, at Γ, in periodic amorphous cells with no surface, which a learned potential quenched or annealed and DFT relaxed. The learned potential PET-MAD searched the bonds, and r²SCAN+rVV10 repeated a few. The other methods are single points at its structures. A molecule H–Y splits across a bond M–X, to give M–Y and X–H. It reacts, with no second one to help it, and energies have no zero-point term. A top is a path's highest saddle, and its barrier counts from the lowest minimum found before it, inside the film. A lowest value is among the few bonds that DFT repeated, and a typical one is a mean over about three near the potential's median. Energies over the free gas include the strain of making room in a cell of fixed volume, which a surface would spare, and which can outweigh the bonds' own energies in a dense film or for a large molecule. At a metal, Y usually ends among several cations, of which M is only one and needn't be the nearest, so a film's different bonds can give much the same products. In a silicate X may have no second Si, so that the reaction there cuts no bridge between two Si. These reactions missed our thin check against measurements: the lowest energies of reaction were about 1.1 eV (530%) too low, the measured ones lay between our lowest and typical ones, and one of three orders was wrong. In small molecules all four functionals put such tops about 0.2 eV (15%) under CCSD(T)'s, so their agreement doesn't bound the error. A typical value is also unsure by about 0.2 eV (11 to 27%), from the choice of bonds. In films with a metal, a harder search moved values by up to 0.4 eV (about half their size), and a large molecule's typical ones by far more."], "members": [{"member": "Ge–S", "note": "M and X stay bonded.", "r²SCAN+rVV10": -0.29, "r²SCAN": -0.11, "rev-vdW-DF2": -0.17, "PBE0-D3(BJ)": -0.19}, {"member": "S–S", "r²SCAN+rVV10": 1.65, "r²SCAN": 1.85, "rev-vdW-DF2": 1.55, "PBE0-D3(BJ)": 1.87}], "agreement": {"margin": 0.1, "all methods": {"on_each_member's_sign": {"agree": 2, "disagree": 0}, "on_each_pair's_order": {"agree": 1, "disagree": 0}}, "r²SCAN against r²SCAN+rVV10": {"on_each_member's_sign": {"agree": 2, "disagree": 0}, "on_each_pair's_order": {"agree": 1, "disagree": 0}, "mean_difference": 0.19, "mean_absolute_difference_as_percent_of_the_mean_size": 19.6, "mean_absolute_difference_in_changes_between_members_as_percent_of_their_mean_size": 1.0}, "rev-vdW-DF2 against r²SCAN+rVV10": {"on_each_member's_sign": {"agree": 2, "disagree": 0}, "on_each_pair's_order": {"agree": 1, "disagree": 0}, "mean_difference": 0.01, "mean_absolute_difference_as_percent_of_the_mean_size": 11.3, "mean_absolute_difference_in_changes_between_members_as_percent_of_their_mean_size": 11.3}, "PBE0-D3(BJ) against r²SCAN+rVV10": {"on_each_member's_sign": {"agree": 2, "disagree": 0}, "on_each_pair's_order": {"agree": 1, "disagree": 0}, "mean_difference": 0.16, "mean_absolute_difference_as_percent_of_the_mean_size": 16.5, "mean_absolute_difference_in_changes_between_members_as_percent_of_their_mean_size": 6.2}}}, {"quantity": "the barrier at the bond with the lowest top, in eV", "methods_and_checks": ["Plane-wave PAW DFT in VASP 6.6.1, at Γ, in periodic amorphous cells with no surface, which a learned potential quenched or annealed and DFT relaxed. The learned potential PET-MAD searched the bonds, and r²SCAN+rVV10 repeated a few. The other methods are single points at its structures. A molecule H–Y splits across a bond M–X, to give M–Y and X–H. It reacts, with no second one to help it, and energies have no zero-point term. A top is a path's highest saddle, and its barrier counts from the lowest minimum found before it, inside the film. A lowest value is among the few bonds that DFT repeated, and a typical one is a mean over about three near the potential's median. Energies over the free gas include the strain of making room in a cell of fixed volume, which a surface would spare, and which can outweigh the bonds' own energies in a dense film or for a large molecule. At a metal, Y usually ends among several cations, of which M is only one and needn't be the nearest, so a film's different bonds can give much the same products. In a silicate X may have no second Si, so that the reaction there cuts no bridge between two Si. These reactions missed our thin check against measurements: the lowest energies of reaction were about 1.1 eV (530%) too low, the measured ones lay between our lowest and typical ones, and one of three orders was wrong. In small molecules all four functionals put such tops about 0.2 eV (15%) under CCSD(T)'s, so their agreement doesn't bound the error. A typical value is also unsure by about 0.2 eV (11 to 27%), from the choice of bonds. In films with a metal, a harder search moved values by up to 0.4 eV (about half their size), and a large molecule's typical ones by far more."], "members": [{"member": "Ge–S", "note": "M and X stay bonded.", "r²SCAN+rVV10": 1.15, "r²SCAN": 1.15, "rev-vdW-DF2": 1.04, "PBE0-D3(BJ)": 1.22}, {"member": "S–S", "r²SCAN+rVV10": 2.11, "r²SCAN": 2.15, "rev-vdW-DF2": 1.99, "PBE0-D3(BJ)": 2.28}], "agreement": {"margin": 0.1, "all methods": {"on_each_member's_sign": {"agree": 2, "disagree": 0}, "on_each_pair's_order": {"agree": 1, "disagree": 0}}, "r²SCAN against r²SCAN+rVV10": {"on_each_member's_sign": {"agree": 2, "disagree": 0}, "on_each_pair's_order": {"agree": 1, "disagree": 0}, "mean_difference": 0.02, "mean_absolute_difference_as_percent_of_the_mean_size": 1.2, "mean_absolute_difference_in_changes_between_members_as_percent_of_their_mean_size": 4.2}, "rev-vdW-DF2 against r²SCAN+rVV10": {"on_each_member's_sign": {"agree": 2, "disagree": 0}, "on_each_pair's_order": {"agree": 1, "disagree": 0}, "mean_difference": -0.115, "mean_absolute_difference_as_percent_of_the_mean_size": 7.1, "mean_absolute_difference_in_changes_between_members_as_percent_of_their_mean_size": 1.0}, "PBE0-D3(BJ) against r²SCAN+rVV10": {"on_each_member's_sign": {"agree": 2, "disagree": 0}, "on_each_pair's_order": {"agree": 1, "disagree": 0}, "mean_difference": 0.12, "mean_absolute_difference_as_percent_of_the_mean_size": 7.4, "mean_absolute_difference_in_changes_between_members_as_percent_of_their_mean_size": 10.4}}}, {"quantity": "the lowest energy of reaction, in eV", "methods_and_checks": ["Plane-wave PAW DFT in VASP 6.6.1, at Γ, in periodic amorphous cells with no surface, which a learned potential quenched or annealed and DFT relaxed. The learned potential PET-MAD searched the bonds, and r²SCAN+rVV10 repeated a few. The other methods are single points at its structures. A molecule H–Y splits across a bond M–X, to give M–Y and X–H. It reacts, with no second one to help it, and energies have no zero-point term. A top is a path's highest saddle, and its barrier counts from the lowest minimum found before it, inside the film. A lowest value is among the few bonds that DFT repeated, and a typical one is a mean over about three near the potential's median. Energies over the free gas include the strain of making room in a cell of fixed volume, which a surface would spare, and which can outweigh the bonds' own energies in a dense film or for a large molecule. At a metal, Y usually ends among several cations, of which M is only one and needn't be the nearest, so a film's different bonds can give much the same products. In a silicate X may have no second Si, so that the reaction there cuts no bridge between two Si. These reactions missed our thin check against measurements: the lowest energies of reaction were about 1.1 eV (530%) too low, the measured ones lay between our lowest and typical ones, and one of three orders was wrong. In small molecules all four functionals put such tops about 0.2 eV (15%) under CCSD(T)'s, so their agreement doesn't bound the error. A typical value is also unsure by about 0.2 eV (11 to 27%), from the choice of bonds. In films with a metal, a harder search moved values by up to 0.4 eV (about half their size), and a large molecule's typical ones by far more."], "members": [{"member": "Ge–S", "note": "M and X stay bonded.", "r²SCAN+rVV10": -0.82, "r²SCAN": -0.65, "rev-vdW-DF2": -0.66, "PBE0-D3(BJ)": -0.77}, {"member": "S–S", "r²SCAN+rVV10": 0.16, "r²SCAN": 0.3, "rev-vdW-DF2": 0.25, "PBE0-D3(BJ)": 0.18}], "agreement": {"margin": 0.1, "all methods": {"on_each_member's_sign": {"agree": 2, "disagree": 0}, "on_each_pair's_order": {"agree": 1, "disagree": 0}}, "r²SCAN against r²SCAN+rVV10": {"on_each_member's_sign": {"agree": 2, "disagree": 0}, "on_each_pair's_order": {"agree": 1, "disagree": 0}, "mean_difference": 0.155, "mean_absolute_difference_as_percent_of_the_mean_size": 31.6, "mean_absolute_difference_in_changes_between_members_as_percent_of_their_mean_size": 3.1}, "rev-vdW-DF2 against r²SCAN+rVV10": {"on_each_member's_sign": {"agree": 2, "disagree": 0}, "on_each_pair's_order": {"agree": 1, "disagree": 0}, "mean_difference": 0.125, "mean_absolute_difference_as_percent_of_the_mean_size": 25.5, "mean_absolute_difference_in_changes_between_members_as_percent_of_their_mean_size": 7.1}, "PBE0-D3(BJ) against r²SCAN+rVV10": {"on_each_member's_sign": {"agree": 2, "disagree": 0}, "on_each_pair's_order": {"agree": 1, "disagree": 0}, "mean_difference": 0.035, "mean_absolute_difference_as_percent_of_the_mean_size": 7.1, "mean_absolute_difference_in_changes_between_members_as_percent_of_their_mean_size": 3.1}}}, {"quantity": "a typical top over the free gas, in eV", "methods_and_checks": ["Plane-wave PAW DFT in VASP 6.6.1, at Γ, in periodic amorphous cells with no surface, which a learned potential quenched or annealed and DFT relaxed. The learned potential PET-MAD searched the bonds, and r²SCAN+rVV10 repeated a few. The other methods are single points at its structures. A molecule H–Y splits across a bond M–X, to give M–Y and X–H. It reacts, with no second one to help it, and energies have no zero-point term. A top is a path's highest saddle, and its barrier counts from the lowest minimum found before it, inside the film. A lowest value is among the few bonds that DFT repeated, and a typical one is a mean over about three near the potential's median. Energies over the free gas include the strain of making room in a cell of fixed volume, which a surface would spare, and which can outweigh the bonds' own energies in a dense film or for a large molecule. At a metal, Y usually ends among several cations, of which M is only one and needn't be the nearest, so a film's different bonds can give much the same products. In a silicate X may have no second Si, so that the reaction there cuts no bridge between two Si. These reactions missed our thin check against measurements: the lowest energies of reaction were about 1.1 eV (530%) too low, the measured ones lay between our lowest and typical ones, and one of three orders was wrong. In small molecules all four functionals put such tops about 0.2 eV (15%) under CCSD(T)'s, so their agreement doesn't bound the error. A typical value is also unsure by about 0.2 eV (11 to 27%), from the choice of bonds. In films with a metal, a harder search moved values by up to 0.4 eV (about half their size), and a large molecule's typical ones by far more."], "members": [{"member": "Ge–S", "note": "It's over 3 bonds. A doubt at one of them: The path's stretches weren't all joined by saddles' own descents, so it may have a further hump. The path's own end is only 0.08 eV under its top, so the way on to the products' lowest form may pass higher.", "r²SCAN+rVV10": 0.74, "r²SCAN": 0.94, "rev-vdW-DF2": 0.75, "PBE0-D3(BJ)": 0.85}, {"member": "S–S", "note": "It's over 3 bonds. The potential found a path of this reaction's own at only 17 of 26 random bonds.", "r²SCAN+rVV10": 2.48, "r²SCAN": 2.68, "rev-vdW-DF2": 2.23, "PBE0-D3(BJ)": 2.79}], "agreement": {"margin": 0.1, "all methods": {"on_each_member's_sign": {"agree": 2, "disagree": 0}, "on_each_pair's_order": {"agree": 1, "disagree": 0}}, "r²SCAN against r²SCAN+rVV10": {"on_each_member's_sign": {"agree": 2, "disagree": 0}, "on_each_pair's_order": {"agree": 1, "disagree": 0}, "mean_difference": 0.2, "mean_absolute_difference_as_percent_of_the_mean_size": 12.4, "mean_absolute_difference_in_changes_between_members_as_percent_of_their_mean_size": 0.0}, "rev-vdW-DF2 against r²SCAN+rVV10": {"on_each_member's_sign": {"agree": 2, "disagree": 0}, "on_each_pair's_order": {"agree": 1, "disagree": 0}, "mean_difference": -0.12, "mean_absolute_difference_as_percent_of_the_mean_size": 8.1, "mean_absolute_difference_in_changes_between_members_as_percent_of_their_mean_size": 14.9}, "PBE0-D3(BJ) against r²SCAN+rVV10": {"on_each_member's_sign": {"agree": 2, "disagree": 0}, "on_each_pair's_order": {"agree": 1, "disagree": 0}, "mean_difference": 0.21, "mean_absolute_difference_as_percent_of_the_mean_size": 13.0, "mean_absolute_difference_in_changes_between_members_as_percent_of_their_mean_size": 11.5}}}, {"quantity": "a typical barrier, in eV", "methods_and_checks": ["Plane-wave PAW DFT in VASP 6.6.1, at Γ, in periodic amorphous cells with no surface, which a learned potential quenched or annealed and DFT relaxed. The learned potential PET-MAD searched the bonds, and r²SCAN+rVV10 repeated a few. The other methods are single points at its structures. A molecule H–Y splits across a bond M–X, to give M–Y and X–H. It reacts, with no second one to help it, and energies have no zero-point term. A top is a path's highest saddle, and its barrier counts from the lowest minimum found before it, inside the film. A lowest value is among the few bonds that DFT repeated, and a typical one is a mean over about three near the potential's median. Energies over the free gas include the strain of making room in a cell of fixed volume, which a surface would spare, and which can outweigh the bonds' own energies in a dense film or for a large molecule. At a metal, Y usually ends among several cations, of which M is only one and needn't be the nearest, so a film's different bonds can give much the same products. In a silicate X may have no second Si, so that the reaction there cuts no bridge between two Si. These reactions missed our thin check against measurements: the lowest energies of reaction were about 1.1 eV (530%) too low, the measured ones lay between our lowest and typical ones, and one of three orders was wrong. In small molecules all four functionals put such tops about 0.2 eV (15%) under CCSD(T)'s, so their agreement doesn't bound the error. A typical value is also unsure by about 0.2 eV (11 to 27%), from the choice of bonds. In films with a metal, a harder search moved values by up to 0.4 eV (about half their size), and a large molecule's typical ones by far more."], "members": [{"member": "Ge–S", "note": "It's over 3 bonds. A doubt at one of them: The path's stretches weren't all joined by saddles' own descents, so it may have a further hump. The path's own end is only 0.08 eV under its top, so the way on to the products' lowest form may pass higher.", "r²SCAN+rVV10": 0.96, "r²SCAN": 0.96, "rev-vdW-DF2": 0.88, "PBE0-D3(BJ)": 1.03}, {"member": "S–S", "note": "It's over 3 bonds. The potential found a path of this reaction's own at only 17 of 26 random bonds.", "r²SCAN+rVV10": 2.84, "r²SCAN": 2.86, "rev-vdW-DF2": 2.54, "PBE0-D3(BJ)": 3.09}], "agreement": {"margin": 0.1, "all methods": {"on_each_member's_sign": {"agree": 2, "disagree": 0}, "on_each_pair's_order": {"agree": 1, "disagree": 0}}, "r²SCAN against r²SCAN+rVV10": {"on_each_member's_sign": {"agree": 2, "disagree": 0}, "on_each_pair's_order": {"agree": 1, "disagree": 0}, "mean_difference": 0.01, "mean_absolute_difference_as_percent_of_the_mean_size": 0.5, "mean_absolute_difference_in_changes_between_members_as_percent_of_their_mean_size": 1.1}, "rev-vdW-DF2 against r²SCAN+rVV10": {"on_each_member's_sign": {"agree": 2, "disagree": 0}, "on_each_pair's_order": {"agree": 1, "disagree": 0}, "mean_difference": -0.19, "mean_absolute_difference_as_percent_of_the_mean_size": 10.0, "mean_absolute_difference_in_changes_between_members_as_percent_of_their_mean_size": 11.7}, "PBE0-D3(BJ) against r²SCAN+rVV10": {"on_each_member's_sign": {"agree": 2, "disagree": 0}, "on_each_pair's_order": {"agree": 1, "disagree": 0}, "mean_difference": 0.16, "mean_absolute_difference_as_percent_of_the_mean_size": 8.4, "mean_absolute_difference_in_changes_between_members_as_percent_of_their_mean_size": 9.6}}}, {"quantity": "a typical energy of reaction, in eV", "methods_and_checks": ["Plane-wave PAW DFT in VASP 6.6.1, at Γ, in periodic amorphous cells with no surface, which a learned potential quenched or annealed and DFT relaxed. The learned potential PET-MAD searched the bonds, and r²SCAN+rVV10 repeated a few. The other methods are single points at its structures. A molecule H–Y splits across a bond M–X, to give M–Y and X–H. It reacts, with no second one to help it, and energies have no zero-point term. A top is a path's highest saddle, and its barrier counts from the lowest minimum found before it, inside the film. A lowest value is among the few bonds that DFT repeated, and a typical one is a mean over about three near the potential's median. Energies over the free gas include the strain of making room in a cell of fixed volume, which a surface would spare, and which can outweigh the bonds' own energies in a dense film or for a large molecule. At a metal, Y usually ends among several cations, of which M is only one and needn't be the nearest, so a film's different bonds can give much the same products. In a silicate X may have no second Si, so that the reaction there cuts no bridge between two Si. These reactions missed our thin check against measurements: the lowest energies of reaction were about 1.1 eV (530%) too low, the measured ones lay between our lowest and typical ones, and one of three orders was wrong. In small molecules all four functionals put such tops about 0.2 eV (15%) under CCSD(T)'s, so their agreement doesn't bound the error. A typical value is also unsure by about 0.2 eV (11 to 27%), from the choice of bonds. In films with a metal, a harder search moved values by up to 0.4 eV (about half their size), and a large molecule's typical ones by far more."], "members": [{"member": "Ge–S", "note": "It's over 3 bonds.", "r²SCAN+rVV10": 0.33, "r²SCAN": 0.52, "rev-vdW-DF2": 0.37, "PBE0-D3(BJ)": 0.44}, {"member": "S–S", "note": "It's over 3 bonds. The potential found a path of this reaction's own at only 17 of 26 random bonds.", "r²SCAN+rVV10": 0.66, "r²SCAN": 0.85, "rev-vdW-DF2": 0.67, "PBE0-D3(BJ)": 0.74}], "agreement": {"margin": 0.1, "all methods": {"on_each_member's_sign": {"agree": 2, "disagree": 0}, "on_each_pair's_order": {"agree": 1, "disagree": 0}}, "r²SCAN against r²SCAN+rVV10": {"on_each_member's_sign": {"agree": 2, "disagree": 0}, "on_each_pair's_order": {"agree": 1, "disagree": 0}, "mean_difference": 0.19, "mean_absolute_difference_as_percent_of_the_mean_size": 38.4, "mean_absolute_difference_in_changes_between_members_as_percent_of_their_mean_size": 0.0}, "rev-vdW-DF2 against r²SCAN+rVV10": {"on_each_member's_sign": {"agree": 2, "disagree": 0}, "on_each_pair's_order": {"agree": 1, "disagree": 0}, "mean_difference": 0.025, "mean_absolute_difference_as_percent_of_the_mean_size": 5.1, "mean_absolute_difference_in_changes_between_members_as_percent_of_their_mean_size": 9.1}, "PBE0-D3(BJ) against r²SCAN+rVV10": {"on_each_member's_sign": {"agree": 2, "disagree": 0}, "on_each_pair's_order": {"agree": 1, "disagree": 0}, "mean_difference": 0.095, "mean_absolute_difference_as_percent_of_the_mean_size": 19.2, "mean_absolute_difference_in_changes_between_members_as_percent_of_their_mean_size": 9.1}}}]}